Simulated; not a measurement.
{"formula": "SrTaO2N", "space_group": "Pmn2_1", "property": "effective masses", "method": {"name": "r²SCAN without spin–orbit coupling or phonons, as the bare bands' conductivity masses, averaged over each edge's carriers at 300 K", "program": "The DFT code and BoltzTraP2 26.3.1", "known_error": "In our tests against HSE06 with spin–orbit coupling, r²SCAN's mean masses were 8% off for the electrons of 12 semiconductors and 13% off for the holes of nine, which were mostly too light."}, "notes": ["A carrier's mass is the harmonic mean over directions.", "The distance to the next band is the least at one k-point, among the states within 0.1 eV of the edge.", "Spin–orbit coupling on its heavy atoms can change the masses markedly.", "The remaining notes are on the crystal's structure and ground state.", "The gap in r²SCAN is typically 20 to 30% too narrow, by our tests."], "values": {"electron_mass_mₑ": 0.56, "electron_masses_by_direction_mₑ": {"along a": 0.46, "along b": 0.54, "along c": 0.77}, "electron_density_of_states_mass_mₑ": 0.54, "effective_density_of_conduction_states_at_300_K_per_cm3": 1e+19, "conduction_bottom_at": "Γ", "distance_to_the_next_conduction_band_eV": 0.16, "hole_mass_mₑ": 0.85, "hole_masses_by_direction_mₑ": {"along c": 0.36, "along b": 1.4, "along a": 38}, "hole_density_of_states_mass_mₑ": 2.4, "effective_density_of_valence_states_at_300_K_per_cm3": 9.5e+19, "valence_top_at": "Γ", "distance_to_the_next_valence_band_eV": 0.0}, "structure": {"cell": {"a": 7.916, "b": 5.768, "c": 5.748}, "sites": [["Sr", "2a", 0, 0.23, 0], ["Sr", "2a", 0, 0.7669, 0.4982], ["Ta", "4b", 0.2486, 0.2688, 0.493], ["O", "2a", 0, 0.2311, 0.5559], ["O", "2a", 0, 0.7702, 0.9623], ["O", "4b", 0.2262, 0.9979, 0.2665], ["N", "4b", 0.2264, 0.4997, 0.2566]], "relaxed_in": "r²SCAN", "starting_structure": "a calculated one from the Open Quantum Materials Database"}, "ground_state": {"method": "r²SCAN", "program": "dft", "energy_above_hull_meV_per_atom": 0, "magnetic_order": "none"}, "run_times": {"this_property": ["r²SCAN single point with band energies, 6 runs (20 atoms, 36 k-points): from 12 s (bands at 45 k-points) to 39 s (bands at 203 k-points) on 16 vCPUs (AMD EPYC), summing to 2.5 min.", "BoltzTraP2, band interpolation and Boltzmann transport (20 atoms, 5 bands, 719 irreducible k-points): 17 s on 4 vCPUs (AMD EPYC).", "Together these used 41 vCPU-minutes."]}}